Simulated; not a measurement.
{"formula": "EuCu(CO3)2", "space_group": "C2/c", "property": "Bader charges", "method": {"name": "r²SCAN+U (U = 3 eV on Cu), with Bader's analysis of the density", "program": "our DFT code", "known_error": "In our tests on over 100 crystals, our DFT code's and VASP's mean charges of an element differed by 0.01 e in the median, and by about 0.3 e at most, in perchlorates, where our DFT code's match a calculation with all the electrons."}, "notes": ["A Bader charge is not an oxidation state: in a salt it's usually smaller, and in an alloy it also counts how the atoms share the space.", "Our own script averages the atoms' charges, and gives any maximum of the density on a bond between two like atoms of a non-metal or metalloid to those atoms.", "Electrons between the atoms, as in an electride, count as an atom's unless the density has a maximum there.", "The remaining notes are on the crystal's structure and ground state.", "r²SCAN can make the volume of a compound of divalent Eu 5% too small. It also binds trivalent Eu too weakly, by about 0.6 eV for each Eu atom beyond its usual error, in our test against measurement.", "r²SCAN+U can choose the wrong magnetic order, or give one to a crystal that really has none."], "caution": "The crystal's structure or ground state is in some doubt; see the notes after the results.", "values": {"mean_charges_e": {"Eu": 2.06, "Cu": 0.95, "C": 2.37, "O": -1.29}, "mean_basin_volumes_Å3": {"Eu": 15.7, "Cu": 12.8, "C": 3.0, "O": 13.0}}, "structure": {"cell": {"a": 10.072, "b": 7.689, "c": 6.977, "beta": 123.62}, "sites": [["Eu", "4e", 0, 0.1897, 0.25], ["Cu", "4e", 0, 0.7025, 0.25], ["C", "8f", 0.2378, 0.4419, 0.1344], ["O", "8f", 0.1189, 0.0781, 0.6894], ["O", "8f", 0.1358, 0.3166, 0.0737], ["O", "8f", 0.2005, 0.4188, 0.5174]], "relaxed_in": "r²SCAN+U (U = 3 eV on Cu)", "starting_structure": "a guess, made by putting other elements into another crystal's structure, and relaxing or resizing it with learned potentials"}, "ground_state": {"method": "r²SCAN+U", "program": "our DFT code", "energy_above_hull_meV_per_atom": 0, "magnetic_order": "ferrimagnetic"}, "notes_on_the_results": {"notes": ["The remaining notes are on the crystal's structure and ground state.", "The lowest calculated mixture of competing phases rests on the fitted energy of Cu, with which that metal's compounds are usually off by 0.1 eV for each of its atoms, and seldom by over 0.3. Alloys and other metal-rich compounds of Cu are left out in r²SCAN+U, and one of them might lower the mixture.", "Its Eu has a moment of about 6 μB, which marks it as trivalent, or nearly so. The real trivalent ion has no moment in its ground state, since its orbital moment, which is left out here, cancels its spin. r²SCAN+U also puts its one empty majority-spin 4f level at or just above the Fermi level, which closes any real gap or makes it far too narrow.", "r²SCAN puts europium's filled 4f states too high, which often closes a gap, and then makes its magnetic order unreliable. In that functional the crystal's electrons nearly fill whole bands, so the real one may well be a semiconductor."]}, "run_times": {"this_property": ["Our DFT code, r²SCAN+U single point with Bader charges (20 atoms, 448 k-points, spin-polarised): 4.9 min on 16 vCPUs (Intel Xeon)."]}}